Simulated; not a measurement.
{"formula": "Sr7Hf(BO3)6", "space_group": "R-3", "property": "point defect", "of": {"defect": "F on O's site", "site": ["O", "18f", 0.0067, 0.7428, 0.7992]}, "method": {"name": "r²SCAN supercell at one k-point, searched from several starting structures in PBEsol, corrected for its size, and set against HSE06's band edges", "program": "VASP 6.6.1, with our DFT code for the band edges and the permittivity, and pydefect 0.10.1 for the correction"}, "notes": ["A charge more negative than −1 would be unusual for this defect, and isn't counted. Its last electrons may be trapped on the host's atoms beside it. Whether a charge more negative than −1 is stable isn't known, since that turns on an energy that this method can't give.", "The remaining notes are on the crystal's structure and ground state.", "The gap in r²SCAN is typically 20 to 30% too narrow, by our tests."], "caution": "Some of these results are doubtful; see the notes after them.", "structure": {"cell": {"a": 12.497, "c": 9.413}, "sites": [["Sr", "3a", 0, 0, 0], ["Sr", "18f", 0.0406, 0.4628, 0.316], ["Hf", "3b", 0, 0, 0.5], ["B", "18f", 0.0553, 0.1988, 0.2429], ["O", "18f", 0.0067, 0.7428, 0.7992], ["O", "18f", 0.0399, 0.1561, 0.3844], ["O", "18f", 0.0475, 0.8669, 0.1581]], "relaxed_in": "r²SCAN", "starting_structure": "a calculated one from the Materials Cloud three-dimensional crystals database, as copied in the data set Massive Atomic Diversity"}, "values": {"host_band_gap_eV": 6.12, "stable_charges": [1, -1], "further_charges_may_be_stable": true, "transition_levels": [{"charges": "+1/-1", "above_valence_band_eV": 4.75, "below_conduction_band_eV": 1.38}], "formation_energy_with_fermi_level_at_valence_band_top_eV": {"+1": -2.53, "0": 2.5, "-1": 6.96}, "formation_energy_with_fermi_level_in_mid_gap_eV": 0.53, "growth_for_these_energies": {"favours_the_defect": "most", "chemical_potentials_from_elements_at_0_K_eV": {"F": -5.14, "O": -4.39}, "in_equilibrium_with": ["solid SrHf(BO₃)₂ from OQMD", "solid SrB₆ from the Materials Project", "solid SrF₂ from the Materials Project", "solid Sr₃B₆O₁₁F₂ from the Materials Project"]}, "capture_of_a_carrier": {"charge_before": -1, "captures": "hole", "zero_phonon_line_eV": 4.47, "relaxation_energy_eV": 1.92, "mean_phonon_energy_meV": 75, "huang_rhys_factor": null, "classical_barrier_to_nonradiative_capture_eV": 0.85, "emission_peak_if_radiative_eV": 2.55, "emission_width_at_300_K_eV": 0.95}}, "ground_state": {"method": "r²SCAN", "program": "our DFT code", "energy_above_hull_meV_per_atom": 0, "magnetic_order": "none"}, "notes_on_the_results": {"notes": ["Charges from +1 to −3 were calculated, in a supercell of 64 atoms whose images lie 9.6 Å apart. There, at one mean-value k-point, away from Γ, VASP relaxed 19 defect structures with PBEsol, and then, with r²SCAN, the best at each charge that the defect held. A relaxation stops, often at its first step in the second functional, once it is predicted to gain under 4 meV more in the first or 8 meV in the second, and that gain is counted. One that runs out of steps may have up to 50 meV left. The size correction (after Kumagai and Oba) uses a static permittivity of 10.5 to 11.1 by axis. Of three sites it is on the one that is lowest at a charge of +1, by 0.03 and 0.50 eV in PBEsol. Its other charges were started only there, and on another site its levels may differ.", "Aligned by the mean electrostatic potential, HSE06's valence-band top lies 0.83 eV below r²SCAN's, and its conduction-band bottom 0.30 eV above r²SCAN's, whose gap is 4.99 eV with the supercell's settings. These values leave out spin–orbit coupling, which hardly changes the ground state's gap. Unless it is said below, a deep level stays put while those edges move, so its depth changes by that edge's shift.", "The level (+1/−1) takes more than one electron at once (negative U), and there the charge 0 lies 0.28 eV higher.", "At a charge of +1, it has 1 B at 1.46 Å, where O had 1 B at 1.36 Å. At a charge of −1, it has 3 Sr at 2.42 to 2.48 Å, 1 B at 2.44 Å and 3 O at 2.65 to 2.86 Å, where O had 1 B at 1.36 Å, 2 O at 2.38 to 2.41 Å and 2 Sr at 2.52 to 2.57 Å, and lies 0.5 Å off the site, and one B atom has moved 0.8 Å away from the defect's site. At a charge of −2, with one unpaired electron and 51% of the atoms' spin on one Hf, it has 3 Sr at 2.37 to 2.42 Å, 1 B at 2.60 Å and 3 O at 2.62 to 2.77 Å, where O had 1 B at 1.36 Å, 2 O at 2.38 to 2.41 Å and 2 Sr at 2.52 to 2.57 Å, and lies 0.6 Å off the site, and one B atom has moved 0.9 Å away from the defect's site.", "At a charge of −3 it or the atoms near it can rearrange, but the best such structure that was found misses being stable by 0.44 eV where it comes nearest: it has 1 B at 2.30 Å, 3 Sr at 2.36 to 2.58 Å and 3 O at 2.58 to 2.79 Å, where O had 1 B at 1.36 Å, 2 O at 2.38 to 2.41 Å and 2 Sr at 2.52 to 2.57 Å, and lies 0.7 Å off the site.", "At a charge of −1 the defect can capture a hole from the valence-band top, which frees 4.47 eV. The atoms then move, by 7.4 amu^½ Å in mass-weighted distance, and give 1.92 eV to phonons, so the emission peaks at 2.55 eV. Of that relaxation, 0.44 eV is the correction for the cell's size, mostly for the ions' polarisation beyond it. The motion and its forces are only those within the cell. By the forces that set off that motion, the phonons' mean energy is 75 meV, and so the Huang–Rhys factor is 25. That makes the band 0.90 eV wide at half its height in the cold, and 0.95 eV at 300 K. The two states' parabolas cross 0.85 eV up, which is the classical barrier to capture without light. Any error in HSE06's gap passes into these energies. This capture is at the level (0/−1), 4.47 eV above the valence-band top and 1.66 eV below the conduction-band bottom. That isn't among the levels above, since the state at a charge of 0 misses being stable by 0.28 eV where it comes nearest. In that state, with one unpaired electron and 46% of the atoms' spin on one B, it has 1 B at 1.59 Å, where O had 1 B at 1.36 Å, and lies 0.3 Å off the site. Stiff modes rule the phonons' mean energy, and far softer ones the atoms' motion, so that Huang–Rhys factor can't be trusted. The hole is taken from its band's edge, though by this method it first traps itself in this crystal, by 1.04 eV, which would lower the zero-phonon line by as much. In our tests in GaN, this method's emission peaks were 0.15 to 0.9 eV too low.", "These numbers aren't settled, and are only for information. With the Fermi level at the valence-band top, the formation energy came out at 12.83 eV at a charge of −2 and 19.40 eV at −3. Counted from the valence-band top, the runs put the level (−1/−2) at 5.87 eV.", "F₂ and O₂ are taken as no richer than at 1000 K and 1 bar, and all else is at 0 K. With the Fermi level less than 2.53 eV above the valence-band top its energy is below zero, so it would form until it had pushed the Fermi level back.", "Only the nearest neighbours are listed, so longer bonds may be left out. HSE06 often makes so wide a gap too narrow, by a few tenths of an eV or, in the widest, by over 2 eV, so levels may lie further from one edge or both than is given, and one just inside the true gap may be missed. The edges' error also passes into the formation energies of charged states, and of those with a shallow or localised carrier."], "on_the_method": {"known_error": "Twenty donors' levels were 0.15 eV from measured ones on average, but the seven deeper than 0.1 eV were 0.4 off and the worst 1.4; formation energies were 0.5 eV off for Schottky and Frenkel pairs, nearly all in halides, and a like calculation of neutral oxygen vacancies was 0.8 eV off."}}, "run_times": {"this_property": ["Our DFT code, HSE06 single point with band energies (32 atoms, 3×3×3 k-mesh, bands at 1 k-point): 1.9 min on 16 vCPUs (AMD EPYC).", "Our DFT code, r²SCAN single point with band energies (32 atoms, 54 k-points, bands at 4 k-points): 10 s on 16 vCPUs (AMD EPYC).", "Our DFT code, r²SCAN DFPT Γ-point phonons, permittivity and Born charges with their ground state (32 atoms, 3×3×3 k-mesh, further k-points of its own for the field's response): 76 s on 16 vCPUs (AMD EPYC).", "pydefect, finite-size charge corrections, 21 runs: 1 to 3 s each on 4 vCPUs (AMD EPYC), summing to 48 s.", "Its runs, timed or not, include those on the perfect crystal, and any on an element, but not those behind its hull of competing phases."]}}